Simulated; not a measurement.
{"formula": "V2AlC", "space_group": "P6_3/mmc", "property": "sound speeds, the Debye temperature, and rough estimates of the thermal conductivity", "method": {"name": "Christoffel's equation for sound, starting from the crystal as relaxed in r²SCAN+rVV10", "program": "dft", "run_in": "r²SCAN+rVV10", "by_quantity": ["Debye temperature, longitudinal speed of sound, transverse speed of sound: r²SCAN+rVV10, from the elastic constants"], "in_general": "The elastic constants, from strained cells in the ground state's own method, give the speeds and the Debye temperature. Cahill's model gives the conductivity of a glass, and Slack's formula a rough one for the crystal, with no scattering calculated and the anharmonicity guessed from Poisson's ratio. In our test on 51 measured crystals, with r²SCAN's elastic constants, Slack's was typically off by a factor of 2.6, either way. The ground state's own program gives the stresses. Our own scripts fit the elastic constants to them, and apply the published formulas."}, "values": {"longitudinal_sound_speed_of_a_polycrystal_in_km/s": 8.7, "shear_sound_speed_of_a_polycrystal_in_km/s": 5.31, "Debye_mean_of_the_sound_speeds_in_km/s": 5.86, "highest_sound_speed_in_any_direction_in_km/s": 8.92, "lowest_sound_speed_in_any_direction_in_km/s": 4.94, "acoustic_impedance_of_a_polycrystal_in_MRayl": 43.3, "Debye_temperature_from_the_elastic_constants_in_K": 767, "least_lattice_thermal_conductivity_at_300_K_by_Cahill's_model_in_W/(m_K)": 1.49, "lattice_thermal_conductivity_at_300_K_by_Slack's_formula_in_W/(m_K)": null}, "structure": {"cell": {"a": 2.88, "c": 13.097}, "sites": [["V", "4f", "1/3", "2/3", 0.5858], ["Al", "2c", "1/3", "2/3", 0.25], ["C", "2a", 0, 0, 0]], "relaxed_in": "r²SCAN+rVV10", "starting_structure": "a calculated one from the Materials Project"}, "notes_on_the_results": {"notes": ["Sound, from the elastic constants by the DFT code's r²SCAN+rVV10: in a polycrystal 8.70 km/s lengthwise and 5.31 in shear, from a bulk modulus of 189 GPa, a shear modulus of 140 GPa and a density of 4.97 g/cm³. Its acoustic impedance is 43.3 MRayl.", "The three waves' speeds in km/s are 8.49, 5.70 and 5.19 along a; 8.42, 5.70 and 5.70 along c. Over all directions they range from 4.94 to 8.92.", "Debye temperature: 767 K, from a mean speed of 5.86 km/s, which is over the single crystal's directions and weights the slowest waves most.", "Cahill's model gives 1.49 W/(m K) at 300 K for the conductivity that its lattice would have as a glass, which is roughly the least that it could have.", "In r²SCAN+rVV10 it is a metal, whose electrons carry and scatter heat, so Slack's estimate is left out."]}, "run_times": {"this_calculation": ["r²SCAN+rVV10 relaxation in a fixed cell for the elastic constants, 4 runs (8 atoms, 3,174 k-points): from 18 s (3 steps) to 84 s (4 steps) on 16 vCPUs, summing to 3.2 min."]}}